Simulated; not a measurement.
{"formula": "HgGa2Se4", "space_group": "I-4", "property": "relaxed structure and ground state", "method": {"name": "optB86b-vdW", "program": "VASP 6.6.1", "in_general": "The crystal is relaxed with density functional theory in VASP, a plane-wave PAW code, using optB86b-vdW, a nonlocal van der Waals functional, with spin. DFT starts from a learned potential's guess (PET-MAD or PET-OMat) where that lies near the starting structure, and from the starting structure too where the guess goes far. A few collinear magnetic orders are tried wherever a moment survives, and the relaxation keeps the starting symmetry unless such an order lowers it. All this is at 0 K, for perfectly ordered crystals, without zero-point energy, spin–orbit coupling or a Hubbard U. VASP gives the energies, forces and stresses, and our own optimiser moves the atoms and the cell, with the stress corrected for the finite cutoff."}, "values": {"volume_Å3_per_atom": 25.93, "density_g_per_cm3": 6.0, "formation_energy_eV_per_atom": -0.473, "band_gap_eV": 0.84, "least_direct_gap_eV": 0.84, "magnetic_order": "none"}, "structure": {"cell": {"a": 5.773, "c": 10.893}, "sites": [["Hg", "2a", 0, 0, 0], ["Ga", "2b", 0, 0, 0.5], ["Ga", "2c", 0, 0.5, 0.25], ["Se", "8g", 0.2188, 0.2449, 0.6418]], "relaxed_in": "optB86b-vdW", "starting_structure": "a calculated one from the Materials Project", "before_relaxation": {"space_group": "I-4", "cell": {"a": 5.803, "c": 10.873}, "sites": [["Hg", "2a", 0, 0, 0], ["Ga", "2b", 0, 0, 0.5], ["Ga", "2c", 0, 0.5, 0.25], ["Se", "8g", 0.225, 0.237, 0.6388]]}}, "notes_on_the_results": {"notes": ["Relaxed HgGa₂Se₄: space group I-4, 7 atoms in the primitive cell, 25.93 Å³ per atom, 6.00 g/cm³", "Neighbours: Hg has 4 Se at 2.68 Å [HgSe₄ tetrahedron]. Ga1 has 4 Se at 2.45 Å [GaSe₄ tetrahedron, angles 102 to 114°]. Ga2 has 4 Se at 2.45 Å [GaSe₄ tetrahedron, angles 103 to 123°]. Se has 2 Ga at 2.45 Å and 1 Hg at 2.68 Å. The shortest Hg–Ga distance is 3.97 Å and Ga–Ga 3.97 Å.", "Formation energy: −0.473 eV per atom, from β-Hg (space group I4/mmm; optB86b-vdW puts this form 20 meV per atom lower than α-Hg), α-Ga (space group Cmce) and trigonal Se (space group P3_121).", "Magnetism: no moments survive from a start with parallel spins.", "Band gap (optB86b-vdW): 0.84 eV, direct, at Γ."]}, "run_times": {"this_calculation": ["VASP, optB86b-vdW single point, 3 runs (7 atoms): from 23 s (32 k-points, spin-polarised, light settings) to 50 s (5×5×5 k-mesh) on 16 vCPUs (AMD EPYC), summing to 1.7 min.", "The learned potential PET-OMat, finite-difference Hessian to precondition DFT's relaxation (7 atoms): 6 s on 4 vCPUs (AMD EPYC).", "VASP, optB86b-vdW relaxation (7 atoms, 4×4×4 k-mesh, 3 steps): 64 s on 16 vCPUs (AMD EPYC).", "VASP, optB86b-vdW single point with band energies (7 atoms, 5×5×5 k-mesh, bands at 100 k-points): 80 s on 16 vCPUs (AMD EPYC).", "Together these used 67 vCPU-minutes."]}}